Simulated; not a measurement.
{"formula": "K3TcO2(CN)4", "space_group": "P-1", "property": "infrared spectrum", "method": {"name": "r²SCAN, from the harmonic vibrations at Γ and the Born charges", "program": "dft", "known_error": "In our tests of r²SCAN on 200 measured infrared and Raman lines of 41 crystals, half of the frequencies were within 1.6% and nine in ten within 7%, soft ones worst, but no intensity was compared with a measurement."}, "notes": ["By symmetry, the optical modes are 18Ag, seen in Raman spectra alone; and 21Au, seen in infrared spectra alone.", "Only a few kinds of bond are examined in naming a mode's motion, so it may also stretch others.", "The lines are at their harmonic, transverse frequencies. Stability away from Γ wasn't calculated. Intensities are areas, averaged over directions and for a mole of the formula as it's written. A relative one has the largest as 100, and is null where symmetry forbids the line. Only the main shares of the kinetic energy are given.", "The remaining notes are on the crystal's structure and ground state.", "The gap in r²SCAN is typically 20 to 30% too narrow, by our tests."], "structure": {"cell": {"a": 6.285, "b": 6.979, "c": 7.447, "alpha": 108.07, "beta": 109.95, "gamma": 104.39}, "sites": [["K", "1a", 0, 0, 0], ["K", "2i", 0.457, 0.6652, 0.3016], ["Tc", "1g", 0, 0.5, 0.5], ["C", "2i", 0.1003, 0.4012, 0.7493], ["C", "2i", 0.3267, 0.7939, 0.672], ["O", "2i", 0.1612, 0.366, 0.391], ["N", "2i", 0.1537, 0.3405, 0.8808], ["N", "2i", 0.4912, 0.0527, 0.2542]], "relaxed_in": "r²SCAN", "starting_structure": "a measured one from the Crystallography Open Database"}, "values": {"infrared_active_lines": 21, "strongest_line_cm-1": 778, "its_intensity_km_per_mol": 1003, "total_intensity_km_per_mol": 2530, "highest_polar_longitudinal_frequency_cm-1": 2174, "lines": [{"frequency_cm-1": 75, "symmetry": "Au", "relative_intensity": 3, "raman_active": false, "kinetic_energy": "K 78%"}, {"frequency_cm-1": 89, "symmetry": "Au", "relative_intensity": 1, "raman_active": false, "kinetic_energy": "K 57%, N 19%, Tc 18%"}, {"frequency_cm-1": 96, "symmetry": "Ag", "relative_intensity": null, "raman_active": true, "kinetic_energy": "K 68%, N 21%"}, {"frequency_cm-1": 102, "symmetry": "Au", "relative_intensity": 3, "raman_active": false, "kinetic_energy": "N 56%, K 32%"}, {"frequency_cm-1": 103, "symmetry": "Au", "relative_intensity": 3, "raman_active": false, "kinetic_energy": "N 37%, K 33%, Tc 22%"}, {"frequency_cm-1": 106, "symmetry": "Ag", "relative_intensity": null, "raman_active": true, "kinetic_energy": "K 63%, N 27%"}, {"frequency_cm-1": 108, "symmetry": "Ag", "relative_intensity": null, "raman_active": true, "kinetic_energy": "N 41%, K 37%"}, {"frequency_cm-1": 113, "symmetry": "Ag", "relative_intensity": null, "raman_active": true, "kinetic_energy": "K 46%, N 37%"}, {"frequency_cm-1": 116, "symmetry": "Au", "relative_intensity": 3, "raman_active": false, "kinetic_energy": "N 64%, K 21%"}, {"frequency_cm-1": 121, "symmetry": "Au", "relative_intensity": 8, "raman_active": false, "kinetic_energy": "K 83%"}, {"frequency_cm-1": 125, "symmetry": "Ag", "relative_intensity": null, "raman_active": true, "kinetic_energy": "N 41%, K 31%"}, {"frequency_cm-1": 133, "symmetry": "Au", "relative_intensity": 9, "raman_active": false, "kinetic_energy": "K 72%"}, {"frequency_cm-1": 141, "symmetry": "Au", "relative_intensity": 11, "raman_active": false, "kinetic_energy": "K 71%"}, {"frequency_cm-1": 150, "symmetry": "Ag", "relative_intensity": null, "raman_active": true, "kinetic_energy": "N 33%, K 32%, C 27%", "motion": "shifts CN groups"}, {"frequency_cm-1": 165, "symmetry": "Ag", "relative_intensity": null, "raman_active": true, "kinetic_energy": "N 63%", "motion": "shifts CN groups"}, {"frequency_cm-1": 174, "symmetry": "Au", "relative_intensity": 5, "raman_active": false, "kinetic_energy": "N 64%, K 24%", "motion": "shifts CN groups"}, {"frequency_cm-1": 183, "symmetry": "Au", "relative_intensity": 7, "raman_active": false, "kinetic_energy": "N 66%, K 23%", "motion": "shifts CN groups"}, {"frequency_cm-1": 197, "symmetry": "Ag", "relative_intensity": null, "raman_active": true, "kinetic_energy": "O 57%, N 35%"}, {"frequency_cm-1": 199, "symmetry": "Ag", "relative_intensity": null, "raman_active": true, "kinetic_energy": "O 51%, N 39%"}, {"frequency_cm-1": 214, "symmetry": "Au", "relative_intensity": 10, "raman_active": false, "kinetic_energy": "O 82%"}, {"frequency_cm-1": 229, "symmetry": "Au", "relative_intensity": 9, "raman_active": false, "kinetic_energy": "O 85%"}, {"frequency_cm-1": 300, "symmetry": "Ag", "relative_intensity": null, "raman_active": true, "kinetic_energy": "C 62%, N 38%", "motion": "turns CN groups"}, {"frequency_cm-1": 326, "symmetry": "Au", "relative_intensity": 11, "raman_active": false, "kinetic_energy": "N 41%, C 36%, Tc 21%", "motion": "shifts CN groups"}, {"frequency_cm-1": 333, "symmetry": "Au", "relative_intensity": 14, "raman_active": false, "kinetic_energy": "N 38%, C 35%, Tc 26%", "motion": "shifts CN groups"}, {"frequency_cm-1": 373, "symmetry": "Ag", "relative_intensity": null, "raman_active": true, "kinetic_energy": "N 51%, C 46%", "motion": "shifts CN groups"}, {"frequency_cm-1": 382, "symmetry": "Ag", "relative_intensity": null, "raman_active": true, "kinetic_energy": "N 54%, C 45%", "motion": "shifts CN groups"}, {"frequency_cm-1": 407, "symmetry": "Ag", "relative_intensity": null, "raman_active": true, "kinetic_energy": "C 80%", "motion": "turns CN groups"}, {"frequency_cm-1": 415, "symmetry": "Au", "relative_intensity": 0, "raman_active": false, "kinetic_energy": "C 89%", "motion": "turns CN groups"}, {"frequency_cm-1": 419, "symmetry": "Ag", "relative_intensity": null, "raman_active": true, "kinetic_energy": "C 74%, O 18%", "motion": "turns CN groups"}, {"frequency_cm-1": 426, "symmetry": "Ag", "relative_intensity": null, "raman_active": true, "kinetic_energy": "C 78%", "motion": "turns CN groups"}, {"frequency_cm-1": 448, "symmetry": "Au", "relative_intensity": 0, "raman_active": false, "kinetic_energy": "C 80%", "motion": "turns CN groups"}, {"frequency_cm-1": 479, "symmetry": "Au", "relative_intensity": 0, "raman_active": false, "kinetic_energy": "C 79%", "motion": "turns CN groups"}, {"frequency_cm-1": 485, "symmetry": "Au", "relative_intensity": 0, "raman_active": false, "kinetic_energy": "C 81%", "motion": "turns CN groups"}, {"frequency_cm-1": 778, "symmetry": "Au", "relative_intensity": 100, "raman_active": false, "kinetic_energy": "O 75%, Tc 25%", "motion": "stretches Tc–O"}, {"frequency_cm-1": 859, "symmetry": "Ag", "relative_intensity": null, "raman_active": true, "kinetic_energy": "O 100%", "motion": "stretches Tc–O"}, {"frequency_cm-1": 2168, "symmetry": "Au", "relative_intensity": 29, "raman_active": false, "kinetic_energy": "C 55%, N 45%", "motion": "stretches C–N"}, {"frequency_cm-1": 2170, "symmetry": "Au", "relative_intensity": 23, "raman_active": false, "kinetic_energy": "C 55%, N 45%", "motion": "stretches C–N"}, {"frequency_cm-1": 2179, "symmetry": "Ag", "relative_intensity": null, "raman_active": true, "kinetic_energy": "C 56%, N 44%", "motion": "stretches C–N"}, {"frequency_cm-1": 2194, "symmetry": "Ag", "relative_intensity": null, "raman_active": true, "kinetic_energy": "C 56%, N 44%", "motion": "stretches C–N"}]}, "ground_state": {"method": "r²SCAN", "program": "dft", "energy_above_hull_meV_per_atom": 194, "magnetic_order": "none"}, "notes_on_the_results": {"notes": ["The Born charges, as means over directions and each element's atoms, are 1.22 for K, 2.22 for Tc, 0.18 for C, −1.46 for O and −0.92 for N. A line's dipole needn't follow from the mean Born charges, since their principal values run from 1.10 to 4.24 for Tc, from −0.10 to 0.47 for C, from −2.67 to −0.84 for O and from −1.53 to −0.57 for N."]}, "run_times": {"this_property": ["r²SCAN DFPT Γ-point phonons, permittivity and Born charges with their ground state (14 atoms, 72 k-points, further k-points of its own for the field's response): 66 s on 16 vCPUs (Intel Xeon)."]}}